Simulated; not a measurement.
{"material": "amorphous SiO₂/largely crystalline HfO₂ with an oxide layer of 50% In and 50% Na", "family": "dipole layers between amorphous silica and largely crystalline hafnia", "design": {"dopant": "Na", "codopant": "In", "share": 50}, "added_cations_1e14_per_cm2": {"In": 3.63, "Na": 3.63}, "method": "Learned potentials made this structure. NEP89 quenched the two films, and PET-MAD relaxed them, and then, with every mass set to 25 u, melted the middle of the stack at 5000 K, held it at 3200 K for 4.5 ps, cooled it to 1400 K in 9 ps and then to 100 K, and relaxed it. r²SCAN at 500 eV (PAW, Γ point, dipole correction) then relaxed it for up to 12 steps, towards 0.12 eV/Å. Atoms tagged 0 stayed where the potentials put them, and those tagged 2 moved as one body. The undoped stacks' and crystalline oxides' values were calculated beforehand in the DFT code, with the same PAW files. A threshold shift is the vacuum step of a blank, which is the same stack with a layer of HfO₂, less this stack's.", "check_against_measurements": "This method missed its check: for six elements, differences between mean shifts were 0.32 V off, where 0.25 was allowed and predicting no change gives 0.44. That supports a large change's direction, and not its size. The other quantities are unchecked. No measured shift was compared for In. No measured shift was compared for Na.", "limits": "There is no silicon channel, gate metal or fixed charge, and the layer was put at the interface by hand. The potentials have no explicit long-range electrostatics. PET-MAD's energies favour large dipoles more than r²SCAN's do, so it probably exaggerates differences between layers. The slab's free faces can set its gap. The melt's height is fixed by an assumed volume for each oxide, which the added thickness mostly repeats.", "note": "This is one small glass. Its step scatters from glass to glass by 0.6 to 1.2 V, depending on the layer, so only the mean of many is a prediction. A state's shares are as the DFT code divides it among the atoms, and another division would give other shares.", "zero_of_the_shifts": "The blank only adds HfO₂ to HfO₂, which should shift nothing, yet its vacuum step lies 0.26 ± 0.05 V from that of the stack with no layer, for an unknown cause. So the zero of these shifts is unsure by about that much, and those from the blank were mostly more negative than the measured ones.", "threshold_shift_of_all_cells_V": {"mean": -0.918, "standard_error": 0.085, "cells": 128, "mean_from_the_stack_with_no_layer": -0.653}, "r2SCAN": {"vacuum_step_hafnia_less_silica_eV": -1.818, "slab_gap_eV": 3.438, "highest_filled_state_shares": {"Si": 0.01, "O": 0.94, "Hf": 0.04, "In": 0.01, "Na": 0.0}, "lowest_empty_state_shares": {"Si": 0.04, "O": 0.53, "Hf": 0.04, "In": 0.34, "Na": 0.05}, "threshold_shift_V": 0.023, "largest_force_left_eV_per_angstrom": 0.058, "dopants": {"In": {"effective_coordination_number": 4.87, "oxygen_bond_angstrom": 2.131, "share_of_its_oxygens_on_Si": 0.6, "share_of_its_oxygens_on_Hf": 0.33}, "Na": {"effective_coordination_number": 4.31, "oxygen_bond_angstrom": 2.404, "share_of_its_oxygens_on_Si": 0.35, "share_of_its_oxygens_on_Hf": 0.71}}, "Si_O_Si_bridges": 42, "oxygens_on_one_Si": 12, "O_O_bonds": 0}, "structure_from_the_learned_potentials": {"cell_angstrom": [10.5, 10.5, 28.0], "elements": "Si O O Si O O Si O O O O O O O O O O O Si Si O Si O O O O Si Si O O Si O O Si Si O Si O Si Si O O O O Si Si O O O O O O O Si Si O O O Si Si Si O O Si O O O Si O O O Si O O O O Hf O O O O Hf O O O O Hf O O O O O O Hf O Hf O O Hf O O O O Hf Hf Hf Hf Hf O Hf Hf Hf Hf O Hf Hf Hf O Hf O O O O Hf O Hf O O O O O O O O O O Hf O O Hf O Hf O O In O Na Na In O In Na O Na O O O In O O", "tags": "0010011010001101100100001001101110110010011110000110110111001001011101011112112111121122221212222122122211212111212211221112211122121222112221121111111111111111", "positions_angstrom": [[9.808, 4.388, 5.875], [6.827, 3.411, 7.669], [9.034, 6.196, 11.799], [0.954, 9.727, 6.322], [6.502, 7.398, 5.326], [4.861, 7.096, 9.794], [2.932, 4.43, 8.967], [2.878, 5.903, 8.231], [8.403, 7.528, 9.67], [0.759, 0.532, 5.337], [5.803, 4.938, 5.878], [9.678, 7.114, 7.33], [5.943, 1.773, 12.595], [2.238, 4.789, 13.174], [9.866, 4.404, 7.49], [2.742, 8.14, 8.975], [4.48, 1.769, 16.818], [4.779, 7.23, 7.163], [6.358, 0.833, 6.31], [9.712, 10.283, 14.633], [8.28, 4.0, 5.481], [10.03, 7.358, 5.767], [0.396, 3.266, 5.382], [7.738, 0.859, 7.209], [6.047, 4.884, 9.971], [0.888, 8.255, 5.641], [6.811, 3.658, 6.072], [8.169, 7.449, 11.268], [0.97, 9.04, 10.236], [4.859, 0.7, 7.026], [0.127, 4.763, 8.881], [3.263, 9.8, 11.445], [8.152, 1.147, 11.742], [3.263, 0.778, 7.461], [5.873, 3.563, 8.998], [3.019, 4.498, 10.589], [3.914, 7.117, 8.506], [10.159, 9.804, 7.344], [2.877, 5.487, 11.855], [6.037, 6.415, 6.522], [4.265, 3.652, 8.488], [10.235, 4.204, 12.781], [6.328, 2.396, 10.029], [1.466, 3.846, 8.702], [5.518, 6.112, 10.868], [0.844, 1.93, 6.187], [7.196, 6.24, 7.68], [6.655, 10.052, 5.329], [10.175, 5.834, 5.2], [9.829, 8.741, 15.208], [9.708, 4.256, 10.119], [2.39, 1.992, 6.75], [0.569, 6.322, 9.337], [2.248, 10.328, 10.306], [7.415, 8.677, 5.724], [8.41, 8.902, 11.903], [7.788, 3.753, 11.847], [3.007, 0.618, 9.08], [9.21, 0.554, 7.856], [8.287, 7.394, 8.098], [0.703, 4.923, 13.892], [6.299, 2.237, 5.466], [8.869, 8.301, 5.079], [1.54, 7.511, 9.937], [10.222, 1.77, 7.387], [6.706, 3.839, 15.372], [8.143, 0.18, 14.457], [7.036, 2.312, 11.521], [7.6, 8.695, 7.366], [8.993, 0.364, 9.392], [2.43, 9.941, 6.99], [9.175, 4.58, 11.623], [4.854, 5.347, 17.127], [8.111, 8.549, 17.24], [6.524, 5.6, 19.281], [6.412, 9.259, 22.91], [10.037, 4.755, 17.217], [3.282, 8.015, 18.626], [2.914, 9.262, 22.912], [8.207, 5.862, 17.111], [0.639, 3.46, 18.103], [9.727, 9.779, 17.511], [1.05, 6.29, 16.974], [4.658, 6.856, 20.907], [10.18, 0.6, 15.921], [2.127, 6.835, 11.321], [4.657, 2.858, 22.483], [9.91, 6.82, 22.868], [1.16, 9.581, 21.098], [2.91, 4.007, 22.921], [2.376, 9.195, 14.832], [6.408, 1.565, 22.854], [3.213, 1.293, 14.295], [2.911, 0.196, 21.378], [1.153, 1.61, 20.898], [6.412, 0.196, 21.381], [4.656, 1.606, 20.898], [9.833, 8.305, 19.071], [9.912, 0.2, 21.384], [9.912, 9.264, 22.916], [9.954, 5.78, 19.115], [4.661, 9.579, 21.092], [8.161, 1.609, 20.902], [4.662, 8.112, 22.488], [1.399, 1.838, 18.775], [7.96, 1.756, 18.692], [1.158, 2.858, 22.488], [4.616, 6.371, 18.79], [6.405, 4.007, 22.911], [1.178, 7.254, 18.784], [8.105, 7.128, 18.732], [1.068, 7.86, 15.501], [8.163, 8.112, 22.489], [1.837, 0.994, 17.104], [6.409, 5.447, 21.387], [2.909, 5.448, 21.394], [4.707, 9.404, 18.738], [1.046, 8.809, 17.351], [1.161, 8.114, 22.493], [9.908, 1.568, 22.859], [3.001, 2.997, 19.049], [3.22, 0.319, 19.26], [7.874, 0.552, 17.205], [9.91, 5.45, 21.395], [8.164, 6.858, 20.906], [3.269, 0.348, 15.995], [9.902, 0.714, 19.053], [6.169, 0.408, 19.266], [8.161, 4.332, 21.101], [8.165, 9.581, 21.096], [2.769, 5.697, 19.299], [2.911, 6.819, 22.864], [6.329, 3.005, 18.639], [2.906, 1.565, 22.849], [1.16, 4.334, 21.106], [6.414, 6.816, 22.859], [6.717, 4.438, 17.142], [0.059, 10.45, 13.259], [4.656, 4.329, 21.096], [8.159, 2.861, 22.488], [9.908, 4.009, 22.92], [4.615, 2.007, 18.775], [8.578, 3.286, 17.521], [1.156, 6.861, 20.91], [6.816, 9.636, 15.981], [0.31, 4.239, 15.313], [5.755, 6.824, 13.922], [5.01, 2.723, 14.429], [6.846, 10.313, 12.838], [4.82, 9.642, 16.778], [9.821, 0.01, 11.172], [2.68, 4.357, 17.211], [1.26, 0.872, 11.089], [8.591, 2.454, 15.225], [6.647, 6.968, 11.64], [4.483, 5.819, 12.128], [0.653, 6.518, 14.098], [2.199, 0.059, 13.052], [6.061, 7.971, 18.784], [5.977, 9.052, 14.183]]}, "structure_after_r2SCAN": {"cell_angstrom": [10.5, 10.5, 28.0], "elements": "Si O O Si O O Si O O O O O O O O O O O Si Si O Si O O O O Si Si O O Si O O Si Si O Si O Si Si O O O O Si Si O O O O O O O Si Si O O O Si Si Si O O Si O O O Si O O O Si O O O O Hf O O O O Hf O O O O Hf O O O O O O Hf O Hf O O Hf O O O O Hf Hf Hf Hf Hf O Hf Hf Hf Hf O Hf Hf Hf O Hf O O O O Hf O Hf O O O O O O O O O O Hf O O Hf O Hf O O In O Na Na In O In Na O Na O O O In O O", "tags": "0010011010001101100100001001101110110010011110000110110111001001011101011112112111121122221212222122122211212111212211221112211122121222112221121111111111111111", "positions_angstrom": [[9.808, 4.388, 5.875], [6.827, 3.411, 7.669], [9.092, 6.354, 11.808], [0.954, 9.727, 6.322], [6.502, 7.398, 5.326], [4.864, 7.164, 9.79], [2.938, 4.438, 8.98], [2.878, 5.903, 8.231], [8.414, 7.578, 9.659], [0.759, 0.532, 5.337], [5.803, 4.938, 5.878], [9.678, 7.114, 7.33], [6.05, 1.917, 12.616], [2.305, 4.912, 13.169], [9.866, 4.404, 7.49], [2.748, 8.16, 8.929], [4.555, 2.195, 16.692], [4.779, 7.23, 7.163], [6.358, 0.833, 6.31], [9.847, 10.488, 14.538], [8.28, 4.0, 5.481], [10.03, 7.358, 5.767], [0.396, 3.266, 5.382], [7.738, 0.859, 7.209], [6.048, 4.957, 9.932], [0.888, 8.255, 5.641], [6.811, 3.658, 6.072], [8.194, 7.571, 11.256], [1.019, 9.105, 10.223], [4.859, 0.7, 7.026], [0.137, 4.812, 8.872], [3.304, 9.879, 11.445], [8.277, 1.341, 11.711], [3.263, 0.778, 7.461], [5.879, 3.606, 8.999], [3.06, 4.53, 10.597], [3.914, 7.117, 8.506], [10.159, 9.804, 7.344], [2.936, 5.561, 11.83], [6.037, 6.415, 6.522], [4.265, 3.652, 8.488], [10.3, 4.398, 12.786], [6.378, 2.488, 10.055], [1.463, 3.869, 8.733], [5.558, 6.187, 10.848], [0.844, 1.93, 6.187], [7.196, 6.24, 7.68], [6.655, 10.052, 5.329], [10.175, 5.834, 5.2], [9.976, 8.96, 15.12], [9.717, 4.363, 10.131], [2.39, 1.992, 6.75], [0.584, 6.378, 9.312], [2.29, 10.373, 10.295], [7.415, 8.677, 5.724], [8.422, 9.036, 11.863], [7.823, 3.931, 11.859], [3.074, 0.624, 9.069], [9.21, 0.554, 7.856], [8.287, 7.394, 8.098], [0.792, 5.153, 13.86], [6.299, 2.237, 5.466], [8.869, 8.301, 5.079], [1.555, 7.565, 9.908], [10.222, 1.77, 7.387], [6.915, 4.155, 15.316], [8.286, 0.414, 14.392], [7.122, 2.464, 11.528], [7.6, 8.695, 7.366], [8.981, 0.339, 9.386], [2.43, 9.941, 6.99], [9.22, 4.739, 11.634], [5.097, 5.808, 17.016], [8.356, 8.988, 17.221], [6.751, 6.02, 19.206], [6.646, 9.713, 22.834], [10.235, 5.145, 17.174], [3.502, 8.427, 18.553], [3.148, 9.715, 22.836], [8.428, 6.282, 17.035], [0.862, 3.877, 18.062], [9.994, 10.197, 17.467], [1.287, 6.627, 16.899], [4.893, 7.31, 20.832], [10.386, 0.858, 15.759], [2.171, 6.888, 11.277], [4.891, 3.312, 22.408], [10.144, 7.274, 22.793], [1.394, 10.034, 21.023], [3.144, 4.461, 22.846], [2.551, 9.479, 14.774], [6.642, 2.019, 22.779], [3.276, 1.603, 14.236], [3.145, 0.65, 21.303], [1.387, 2.064, 20.823], [6.646, 0.65, 21.306], [4.89, 2.059, 20.822], [10.09, 8.723, 19.008], [10.146, 0.654, 21.309], [10.146, 9.717, 22.841], [10.172, 6.201, 19.055], [4.896, 10.032, 21.017], [8.395, 2.063, 20.827], [4.896, 8.566, 22.413], [1.622, 2.27, 18.728], [8.158, 2.16, 18.614], [1.392, 3.312, 22.413], [4.855, 6.78, 18.707], [6.639, 4.461, 22.836], [1.419, 7.645, 18.695], [8.346, 7.541, 18.662], [1.233, 8.14, 15.403], [8.397, 8.566, 22.414], [1.932, 1.315, 17.084], [6.643, 5.901, 21.312], [3.143, 5.901, 21.318], [4.922, 9.802, 18.704], [1.265, 9.145, 17.23], [1.395, 8.568, 22.418], [10.143, 2.022, 22.784], [3.241, 3.415, 18.955], [3.444, 0.744, 19.192], [8.103, 0.982, 17.11], [10.145, 5.904, 21.319], [8.398, 7.312, 20.831], [3.369, 0.7, 15.952], [10.116, 1.141, 18.99], [6.397, 0.835, 19.186], [8.395, 4.786, 21.026], [8.399, 10.035, 21.021], [3.011, 6.112, 19.217], [3.145, 7.273, 22.789], [6.514, 3.408, 18.503], [3.14, 2.019, 22.774], [1.394, 4.788, 21.031], [6.648, 7.27, 22.784], [6.942, 4.847, 17.044], [0.179, 10.598, 13.157], [4.89, 4.783, 21.021], [8.393, 3.315, 22.413], [10.142, 4.463, 22.845], [4.82, 2.393, 18.648], [8.789, 3.702, 17.49], [1.391, 7.315, 20.835], [7.003, 9.984, 15.966], [0.402, 4.519, 15.296], [5.762, 7.091, 13.887], [5.175, 2.996, 14.406], [6.965, 10.472, 12.815], [5.01, 10.109, 16.756], [9.894, 0.132, 11.137], [2.91, 4.77, 17.123], [1.333, 0.992, 10.997], [8.817, 2.728, 15.215], [6.678, 7.062, 11.613], [4.535, 5.892, 12.111], [0.811, 6.755, 14.026], [2.322, 0.311, 13.004], [6.29, 8.387, 18.687], [6.124, 9.266, 14.226]]}, "run_times": ["melt and quench of 2 cells with the learned potential PET-MAD, 64 runs (160 atoms): 1,886 to 6,805 s each on 4 vCPUs (AMD EPYC, Intel Xeon).", "r²SCAN relaxation, 128 runs (160 atoms): 115 to 591 s each on 16 vCPUs (AMD EPYC, Intel Xeon).", "HSE06 single point, 4 runs (160 atoms): 429 to 851 s each on 16 vCPUs (AMD EPYC, Intel Xeon)."]}